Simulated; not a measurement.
{"formula": "La4NiGe", "space_group": "C2/c", "property": "Bader charges", "method": {"name": "r²SCAN, with Bader's analysis of the density", "program": "our DFT code", "known_error": "In our tests on over 100 crystals, our DFT code's and VASP's mean charges of an element differed by 0.01 e in the median, and by about 0.3 e at most, in perchlorates, where our DFT code's match a calculation with all the electrons."}, "notes": ["Sites are numbered by element in the order of the structure's list, and are given only where an element's atoms differ by 0.05 e or more.", "A Bader charge is not an oxidation state: in a salt it's usually smaller, and in an alloy it also counts how the atoms share the space.", "Our own script averages the atoms' charges, and gives any maximum of the density on a bond between two like atoms of a non-metal or metalloid to those atoms.", "Electrons between the atoms, as in an electride, count as an atom's unless the density has a maximum there."], "values": {"mean_charges_e": {"La": 0.83, "Ni": -1.44, "Ge": -1.88}, "charges_of_unlike_sites_e": {"La1": 0.76, "La2": 0.9}, "mean_basin_volumes_Å3": {"La": 30.0, "Ni": 23.4, "Ge": 34.9}}, "structure": {"cell": {"a": 9.06, "b": 14.29, "c": 6.572, "beta": 123.14}, "sites": [["La", "8f", 0.1212, 0.1936, 0.0824], ["La", "8f", 0.2294, 0.4397, 0.3128], ["Ni", "4e", 0, 0.0112, 0.25], ["Ge", "4e", 0, 0.6211, 0.25]], "relaxed_in": "r²SCAN", "starting_structure": "a calculated one from the Alexandria database"}, "ground_state": {"method": "r²SCAN", "program": "our DFT code", "energy_above_hull_meV_per_atom": 72, "magnetic_order": "none"}, "run_times": {"this_property": ["Our DFT code, r²SCAN single point with Bader charges (12 atoms, 240 k-points): 30 s on 16 vCPUs (AMD EPYC)."]}}